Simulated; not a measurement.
{"material": "Fe(110) on TiO₂(110) (brookite structure)", "family": "metal films on oxides and halides", "design": {"metal": "Fe(110)", "substrate": "brookite-TiO2(110)"}, "interface": "Fe(110) on TiO₂(110) (brookite structure)", "metal_structure": "bcc", "model": "A clean film on a clean face, at 0 K. It is strained to a common cell with at least six of its atoms to a layer, and never to a smaller one or a multiple of that, even where the two lattices match, so it usually meets the face at many different sites. The work of adhesion is the work to part them, or twice the metal's surface energy if that is less. The contact angle follows from it by the Young–Dupré equation.", "method": "r²SCAN+rVV10 with PAW at 450 eV, in the DFT code. The learned potential PET-MAD searched for the face's reconstruction and the film's placing, and DFT relaxed the lowest that it found, with the ceramic's lower half held and the film's outer layers rigid. There is no dipole correction. Each material's crystal and surface energy, and an insulator's band edges, were calculated once beforehand, and aren't among this design's timed runs.", "check_against_measurements": {"summary": "The work of adhesion was compared with published wetting, mostly read at second hand (Harding 1970, Ogino 1973, Li 1992, Gladkikh 2015, and others). Nearly all is of liquid drops, whose works were divided by 0.78, the median ratio of the liquids' measured tensions to the calculated surface energies. On 46 pairs, changes were 0.73 J/m² off, against 0.84 for predicting none, but changes of substrate alone were no better than predicting none, and Fe, Co and Ni on silica came out about 1 J/m² too low. So the least change is supported only for a change of metal. A single contact angle, fitted to all pairs, does better, at 0.60. Pairs that reacted in the laboratory were left out, though some are allowed here, such as Ti on MgO. The angle was not scored, and the height and the barrier are unchecked. Three pairs that were found later, on Y₂O₃ and BaTiO₃, were missed by 0.4 to 0.6 J/m², and leave those figures nearly as they are. Only 16 of the listed crystals were compared, so the rest are unchecked, as are films of Sb, Bi and compounds.", "properties": {"work of adhesion": {"bar": "missed, with an error in a change of 0.73 J/m² where at most 0.45 was allowed, and 73% of signs right where 80% were needed", "least_change_taken_as_resolved": "0.8 J/m²"}}, "failed": {"a work of adhesion's change between two substrates": "an error in a change of 0.68 J/m², against a bar of 0.45 and 0.60 for predicting no change"}}, "warnings": ["A barrier below about 1 eV may be no barrier at all, since r²SCAN's Fermi level stops near its own conduction edge, which lies up to 0.8 eV below HSE06's.", "PET-MAD has no spin and distorts iron films, so this placing is little better than random. A defect left in the film can lower the work by about 0.25 J/m².", "The pair was screened for reactions by a potential with no spin, which can miss this metal's.", "There is no Hubbard U, and no spin unless the metal is a magnet, so electrons that pass to the oxide's cations are poorly described."], "work_of_adhesion_J_per_m2": 1.65, "work_to_part_J_per_m2": 1.65, "work_to_part_before_sides_relax_J_per_m2": 2.48, "work_to_part_by_PET_MAD_J_per_m2": 2.02, "given_back_as_sides_relax_J_per_m2": {"film": 0.12, "ceramic": 0.71}, "contact_angle_degrees": 115, "metal_surface_energy_J_per_m2": 2.84, "ceramic_surface_energy_mean_of_both_faces_J_per_m2": 1.28, "first_layer_above_highest_ceramic_atom_angstrom": 1.46, "first_layer_to_nearest_ceramic_atom": {"Fe–Ti": {"least_angstrom": 2.42, "mean_angstrom": 2.92, "film_atoms": 20, "film_atoms_near_the_least": 5, "near_means_within_angstrom": 0.35}, "Fe–O": {"least_angstrom": 1.91, "mean_angstrom": 2.18, "film_atoms": 20, "film_atoms_near_the_least": 15, "near_means_within_angstrom": 0.35}}, "in_the_top_angstrom_of_a_cell_of_the_bare_face": "7 O and 2 Ti", "area_angstrom2": 114.3, "film_principal_strains": [0.0406, -0.0466], "angle_as_laid_between_film_shortest_in_plane_bond_and_face_shortest_repeat_degrees": 57.1, "k_mesh": [5, 1, 1], "electron_barrier_with_HSE06_edges_eV": 0.41, "ceramic_HSE06_gap_on_its_mesh_eV": 3.87, "barrier_range_over_the_middle_atoms_eV": 1.56, "barrier_definition": "The bulk's HSE06 conduction edge, lined up on the electrostatic potential at the slab's middle atoms, less the slab's r²SCAN+rVV10 Fermi level. The range is the span of those atoms' line-ups. That span is between single sites of a thin, relaxed slab, and isn't the mean's error. In 173 test designs the innermost atoms alone moved the mean by at most about 0.25 eV.", "bulk_HSE06_and_r2SCAN_edges_seconds_on_16_CPUs": 169, "crystals": ["TiO₂ is indexed in Pbca, with a = 5.121 Å, b = 9.170 Å, c = 5.443 Å, as DFT relaxed it. It started from the Crystallography Open Database's entry 9009087, which PET-MAD relaxed first."], "structure_relaxed_by_PET_MAD": {"cell_angstrom": [[0.0, 5.443, 0.0], [-21.006, 0.0, 0.0], [0.0, 0.0, 26.042]], "elements": ["Ti", "Ti", "O", "O", "O", "O", "O", "O", "Ti", "Ti", "O", "O", "O", "O", "Ti", "Ti", "O", "O", "O", "O", "O", "O", "Ti", "Ti", "Ti", "Ti", "O", "O", "O", "O", "O", "O", "Ti", "Ti", "O", "O", "O", "O", "Ti", "Ti", "O", "O", "O", "O", "O", "O", "Ti", "Ti", "Ti", "Ti", "O", "O", "O", "O", "O", "O", "Ti", "Ti", "O", "O", "O", "O", "Ti", "Ti", "O", "O", "O", "O", "O", "O", "Ti", "Ti", "Ti", "Ti", "O", "O", "O", "O", "O", "O", "Ti", "Ti", "O", "O", "O", "O", "Ti", "Ti", "O", "O", "O", "O", "O", "O", "Ti", "Ti", "Fe", "Fe", "Fe", "Fe", "Fe", "Fe", "Fe", "Fe", "Fe", "Fe", "Fe", "Fe", "Fe", "Fe", "Fe", "Fe", "Fe", "Fe", "Fe", "Fe", "Fe", "Fe", "Fe", "Fe", "Fe", "Fe", "Fe", "Fe", "Fe", "Fe", "Fe", "Fe", "Fe", "Fe", "Fe", "Fe", "Fe", "Fe", "Fe", "Fe", "Fe", "Fe", "Fe", "Fe", "Fe", "Fe", "Fe", "Fe", "Fe", "Fe", "Fe", "Fe", "Fe", "Fe", "Fe", "Fe", "Fe", "Fe", "Fe", "Fe", "Fe", "Fe", "Fe", "Fe", "Fe", "Fe", "Fe", "Fe", "Fe", "Fe", "Fe", "Fe", "Fe", "Fe", "Fe", "Fe", "Fe", "Fe", "Fe", "Fe"], "positions_angstrom": [[-20.674, 2.935, 6.616], [-10.172, 2.935, 6.616], [-6.05, 1.974, 5.5], [-16.553, 1.974, 5.5], [-0.985, 3.722, 5.784], [-11.488, 3.722, 5.784], [-8.752, 4.314, 5.97], [-19.255, 4.314, 5.97], [-4.798, 0.796, 6.253], [-15.301, 0.796, 6.253], [-8.629, 1.864, 6.11], [-19.132, 1.864, 6.11], [-3.241, 5.202, 6.058], [-13.744, 5.202, 6.058], [-7.122, 3.183, 6.277], [-17.625, 3.183, 6.277], [-3.63, 2.246, 6.528], [-14.132, 2.246, 6.528], [-0.433, 0.994, 6.458], [-10.935, 0.994, 6.458], [-6.075, 4.71, 6.454], [-16.578, 4.71, 6.454], [-1.69, 5.083, 6.922], [-12.193, 5.083, 6.922], [-9.16, 0.308, 7.065], [-19.662, 0.308, 7.065], [-5.045, 0.899, 8.089], [-15.548, 0.899, 8.089], [-10.273, 4.433, 7.96], [-20.776, 4.433, 7.96], [-7.306, 3.223, 8.161], [-17.809, 3.223, 8.161], [-3.476, 2.324, 8.275], [-13.979, 2.324, 8.275], [-7.833, 0.509, 8.415], [-18.336, 0.509, 8.415], [-1.94, 3.429, 8.383], [-12.443, 3.429, 8.383], [-6.151, 4.905, 8.569], [-16.654, 4.905, 8.569], [-2.271, 0.665, 8.569], [-12.774, 0.665, 8.569], [-9.879, 2.006, 8.496], [-20.382, 2.006, 8.496], [-4.76, 3.627, 8.73], [-15.263, 3.627, 8.73], [-0.387, 3.238, 9.452], [-10.89, 3.238, 9.452], [-8.133, 2.206, 9.537], [-18.636, 2.206, 9.537], [-3.693, 1.909, 10.296], [-14.259, 1.898, 10.33], [-9.096, 3.542, 10.54], [-19.536, 3.517, 10.481], [-6.246, 4.815, 10.52], [-16.7, 4.934, 10.39], [-2.311, 0.557, 10.356], [-12.82, 0.555, 10.368], [-6.499, 2.094, 10.674], [-17.131, 2.256, 10.86], [-0.7, 4.85, 10.548], [-11.169, 4.948, 10.442], [-4.889, 3.195, 10.815], [-15.442, 3.259, 10.718], [-1.083, 2.049, 10.789], [-11.633, 2.13, 10.813], [-8.631, 1.066, 11.039], [-19.194, 1.038, 11.144], [-3.551, 4.716, 10.91], [-13.956, 4.622, 10.882], [-9.886, 5.222, 11.758], [-20.211, 5.04, 11.699], [-6.8, 0.478, 11.93], [-16.855, 0.168, 12.153], [-2.66, 1.026, 12.782], [-12.496, 0.404, 12.684], [-8.14, 4.697, 12.733], [-18.425, 4.492, 12.753], [-4.717, 3.18, 12.654], [-15.865, 3.935, 12.493], [-1.164, 2.147, 12.773], [-11.808, 2.208, 12.827], [-5.456, 0.308, 13.237], [-15.297, 0.925, 12.829], [-10.516, 3.743, 12.834], [-20.514, 3.166, 12.82], [-3.584, 4.783, 12.867], [-14.095, 4.82, 12.86], [-10.066, 1.235, 12.989], [-21.032, 0.445, 13.023], [-7.433, 2.035, 13.318], [-17.69, 1.444, 13.501], [-2.025, 3.807, 12.925], [-13.412, 3.033, 13.052], [-8.858, 2.705, 12.386], [-18.734, 2.63, 12.404], [-18.989, 1.418, 14.938], [-20.869, 3.028, 14.757], [-14.83, 1.182, 14.754], [-16.822, 2.659, 14.848], [-18.789, 4.222, 14.744], [-21.074, 0.131, 14.858], [-10.454, 1.223, 14.856], [-12.921, 2.84, 14.911], [-14.957, 4.163, 15.09], [-16.925, 0.214, 15.015], [-6.35, 1.362, 14.734], [-8.44, 2.616, 14.966], [-10.547, 3.93, 14.787], [-12.604, 0.17, 14.72], [-2.388, 1.232, 14.781], [-4.322, 2.87, 14.724], [-6.404, 3.883, 15.004], [-8.406, -0.286, 14.79], [-2.116, 3.932, 14.808], [-4.494, -0.042, 15.002], [-19.589, -0.041, 16.672], [-21.698, 1.475, 16.619], [-15.403, 0.129, 16.73], [-17.516, 1.517, 16.739], [-19.596, 2.846, 16.668], [-21.694, 4.108, 16.656], [-11.198, -0.084, 16.632], [-13.292, 1.302, 16.637], [-15.354, 2.573, 16.69], [-17.437, 4.067, 16.655], [-6.956, 0.021, 16.648], [-9.079, 1.217, 16.682], [-11.2, 2.704, 16.655], [-13.301, 4.219, 16.698], [-2.795, -0.061, 16.671], [-4.884, 1.489, 16.669], [-6.985, 2.6, 16.727], [-9.102, 4.073, 16.67], [-2.816, 2.685, 16.621], [-4.882, 3.965, 16.709], [-18.873, 1.358, 18.523], [-20.973, 2.718, 18.523], [-14.672, 1.358, 18.523], [-16.772, 2.718, 18.523], [-18.873, 4.079, 18.523], [-20.973, -0.003, 18.523], [-10.47, 1.358, 18.523], [-12.571, 2.718, 18.523], [-14.672, 4.079, 18.523], [-16.772, -0.003, 18.523], [-6.269, 1.358, 18.523], [-8.37, 2.718, 18.523], [-10.47, 4.079, 18.523], [-12.571, -0.003, 18.523], [-2.068, 1.358, 18.523], [-4.169, 2.718, 18.523], [-6.269, 4.079, 18.523], [-8.37, -0.003, 18.523], [-2.068, 4.079, 18.523], [-4.169, -0.003, 18.523], [-18.873, -0.003, 20.542], [-20.973, 1.358, 20.542], [-14.672, -0.003, 20.542], [-16.772, 1.358, 20.542], [-18.873, 2.718, 20.542], [-20.973, 4.079, 20.542], [-10.47, -0.003, 20.542], [-12.571, 1.358, 20.542], [-14.672, 2.718, 20.542], [-16.772, 4.079, 20.542], [-6.269, -0.003, 20.542], [-8.37, 1.358, 20.542], [-10.47, 2.718, 20.542], [-12.571, 4.079, 20.542], [-2.068, -0.003, 20.542], [-4.169, 1.358, 20.542], [-6.269, 2.718, 20.542], [-8.37, 4.079, 20.542], [-2.068, 2.718, 20.542], [-4.169, 4.079, 20.542]]}, "structure_relaxed_by_DFT": {"cell_angstrom": [[0.0, 5.443, 0.0], [-21.006, 0.0, 0.0], [0.0, 0.0, 26.042]], "elements": ["Ti", "Ti", "O", "O", "O", "O", "O", "O", "Ti", "Ti", "O", "O", "O", "O", "Ti", "Ti", "O", "O", "O", "O", "O", "O", "Ti", "Ti", "Ti", "Ti", "O", "O", "O", "O", "O", "O", "Ti", "Ti", "O", "O", "O", "O", "Ti", "Ti", "O", "O", "O", "O", "O", "O", "Ti", "Ti", "Ti", "Ti", "O", "O", "O", "O", "O", "O", "Ti", "Ti", "O", "O", "O", "O", "Ti", "Ti", "O", "O", "O", "O", "O", "O", "Ti", "Ti", "Ti", "Ti", "O", "O", "O", "O", "O", "O", "Ti", "Ti", "O", "O", "O", "O", "Ti", "Ti", "O", "O", "O", "O", "O", "O", "Ti", "Ti", "Fe", "Fe", "Fe", "Fe", "Fe", "Fe", "Fe", "Fe", "Fe", "Fe", "Fe", "Fe", "Fe", "Fe", "Fe", "Fe", "Fe", "Fe", "Fe", "Fe", "Fe", "Fe", "Fe", "Fe", "Fe", "Fe", "Fe", "Fe", "Fe", "Fe", "Fe", "Fe", "Fe", "Fe", "Fe", "Fe", "Fe", "Fe", "Fe", "Fe", "Fe", "Fe", "Fe", "Fe", "Fe", "Fe", "Fe", "Fe", "Fe", "Fe", "Fe", "Fe", "Fe", "Fe", "Fe", "Fe", "Fe", "Fe", "Fe", "Fe", "Fe", "Fe", "Fe", "Fe", "Fe", "Fe", "Fe", "Fe", "Fe", "Fe", "Fe", "Fe", "Fe", "Fe", "Fe", "Fe", "Fe", "Fe", "Fe", "Fe"], "positions_angstrom": [[-20.674, 2.935, 6.616], [-10.172, 2.935, 6.616], [-6.05, 1.974, 5.5], [-16.553, 1.974, 5.5], [-0.985, 3.722, 5.784], [-11.488, 3.722, 5.784], [-8.752, 4.314, 5.97], [-19.255, 4.314, 5.97], [-4.798, 0.796, 6.253], [-15.301, 0.796, 6.253], [-8.629, 1.864, 6.11], [-19.132, 1.864, 6.11], [-3.241, 5.202, 6.058], [-13.744, 5.202, 6.058], [-7.122, 3.183, 6.277], [-17.625, 3.183, 6.277], [-3.63, 2.246, 6.528], [-14.132, 2.246, 6.528], [-0.433, 0.994, 6.458], [-10.935, 0.994, 6.458], [-6.075, 4.71, 6.454], [-16.578, 4.71, 6.454], [-1.69, 5.083, 6.922], [-12.193, 5.083, 6.922], [-9.16, 0.308, 7.065], [-19.662, 0.308, 7.065], [-5.045, 0.899, 8.089], [-15.548, 0.899, 8.089], [-10.273, 4.433, 7.96], [-20.776, 4.433, 7.96], [-7.306, 3.223, 8.161], [-17.809, 3.223, 8.161], [-3.476, 2.324, 8.275], [-13.979, 2.324, 8.275], [-7.833, 0.509, 8.415], [-18.336, 0.509, 8.415], [-1.94, 3.429, 8.383], [-12.443, 3.429, 8.383], [-6.151, 4.905, 8.569], [-16.654, 4.905, 8.569], [-2.271, 0.665, 8.569], [-12.774, 0.665, 8.569], [-9.879, 2.006, 8.496], [-20.382, 2.006, 8.496], [-4.76, 3.627, 8.73], [-15.263, 3.627, 8.73], [-0.387, 3.238, 9.452], [-10.89, 3.238, 9.452], [-8.133, 2.206, 9.537], [-18.636, 2.206, 9.537], [-3.748, 1.86, 10.259], [-14.297, 1.863, 10.374], [-9.12, 3.527, 10.563], [-19.592, 3.519, 10.485], [-6.241, 4.798, 10.486], [-16.692, 4.97, 10.403], [-2.379, 0.492, 10.4], [-12.875, 0.528, 10.417], [-6.502, 2.081, 10.66], [-17.16, 2.27, 10.764], [-0.737, 4.845, 10.62], [-11.193, 4.955, 10.477], [-4.91, 3.158, 10.826], [-15.495, 3.255, 10.697], [-1.05, 2.075, 10.746], [-11.642, 2.195, 10.805], [-8.641, 1.06, 11.056], [-19.214, 0.97, 11.144], [-3.55, 4.579, 10.88], [-13.97, 4.546, 10.904], [-9.817, 5.131, 11.706], [-20.287, 5.017, 11.768], [-6.811, 0.479, 11.887], [-17.015, 0.13, 12.207], [-2.605, 0.902, 12.355], [-12.752, 0.6, 12.481], [-8.048, 4.637, 12.723], [-18.463, 4.415, 12.747], [-4.749, 3.157, 12.686], [-15.851, 3.833, 12.478], [-1.27, 2.162, 12.681], [-11.852, 2.224, 12.784], [-5.411, 0.237, 13.111], [-15.471, 0.757, 13.321], [-10.498, 3.768, 12.905], [-20.609, 3.166, 12.867], [-3.653, 4.832, 12.864], [-14.205, 4.85, 12.859], [-10.17, 1.172, 12.976], [-21.041, 0.524, 13.138], [-7.419, 1.859, 13.316], [-17.729, 1.604, 13.321], [-2.146, 3.706, 13.109], [-13.247, 3.281, 13.511], [-8.891, 2.638, 12.43], [-18.895, 2.59, 12.287], [-18.546, 1.297, 15.03], [-20.628, 2.715, 14.893], [-14.378, 1.24, 15.022], [-16.442, 2.677, 14.775], [-18.528, 4.118, 14.872], [-20.698, -0.033, 14.932], [-10.213, 1.244, 14.952], [-12.292, 2.569, 15.217], [-14.313, 3.916, 15.158], [-16.349, -0.147, 15.009], [-5.995, 1.238, 14.852], [-8.056, 2.585, 15.025], [-10.217, 3.88, 14.883], [-12.29, -0.07, 15.024], [-1.817, 1.216, 15.144], [-3.896, 2.608, 14.798], [-5.935, 3.982, 14.81], [-8.137, -0.214, 14.759], [-1.86, 4.006, 14.981], [-3.919, -0.059, 15.208], [-18.577, -0.092, 17.021], [-20.675, 1.295, 17.006], [-14.394, -0.102, 17.074], [-16.489, 1.278, 16.997], [-18.583, 2.66, 17.003], [-20.681, 4.002, 16.999], [-10.167, -0.13, 16.997], [-12.263, 1.222, 17.096], [-14.378, 2.593, 17.089], [-16.48, 3.957, 16.999], [-5.996, -0.109, 16.98], [-8.083, 1.214, 16.987], [-10.164, 2.602, 17.03], [-12.264, 3.994, 17.086], [-1.792, -0.108, 17.073], [-3.895, 1.309, 17.059], [-6.005, 2.621, 16.962], [-8.089, 3.985, 16.988], [-1.774, 2.64, 17.046], [-3.9, 3.944, 17.037], [-18.594, 1.258, 19.078], [-20.694, 2.619, 19.078], [-14.393, 1.258, 19.078], [-16.493, 2.619, 19.078], [-18.594, 3.98, 19.078], [-20.694, -0.102, 19.078], [-10.192, 1.258, 19.078], [-12.292, 2.619, 19.078], [-14.393, 3.98, 19.078], [-16.493, -0.102, 19.078], [-5.99, 1.258, 19.078], [-8.091, 2.619, 19.078], [-10.192, 3.98, 19.078], [-12.292, -0.102, 19.078], [-1.789, 1.258, 19.078], [-3.89, 2.619, 19.078], [-5.99, 3.98, 19.078], [-8.091, -0.102, 19.078], [-1.789, 3.98, 19.078], [-3.89, -0.102, 19.078], [-18.594, -0.102, 21.097], [-20.694, 1.258, 21.097], [-14.393, -0.102, 21.097], [-16.493, 1.258, 21.097], [-18.594, 2.619, 21.097], [-20.694, 3.98, 21.097], [-10.192, -0.102, 21.097], [-12.292, 1.258, 21.097], [-14.393, 2.619, 21.097], [-16.493, 3.98, 21.097], [-5.99, -0.102, 21.097], [-8.091, 1.258, 21.097], [-10.192, 2.619, 21.097], [-12.292, 3.98, 21.097], [-1.789, -0.102, 21.097], [-3.89, 1.258, 21.097], [-5.99, 2.619, 21.097], [-8.091, 3.98, 21.097], [-1.789, 2.619, 21.097], [-3.89, 3.98, 21.097]]}, "run_times": ["search of a film's placings with PET-MAD (176 atoms): 390 s on 16 vCPUs (AMD EPYC).", "r²SCAN+rVV10 relaxation of a slab (176 atoms): 4,607 s on 60 vCPUs (AMD EPYC).", "r²SCAN+rVV10 relaxation of a slab, 5 runs (80 to 96 atoms): 53 to 1,402 s each on 16 vCPUs (AMD EPYC).", "r²SCAN+rVV10 levels of a slab (176 atoms): 289 s on 60 vCPUs (AMD EPYC)."]}